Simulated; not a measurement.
{"formula": "PtSbP", "space_group": "P2_13", "property": "spin–orbit splittings at the band edges", "method": {"name": "r²SCAN with spin–orbit coupling", "program": "dft", "known_error": "In our tests on 11 semiconductors with no atom heavier than tellurium, r²SCAN's split-off energies were typically 5% under the measured ones (in Carrier and Wei, arXiv:cond-mat/0403409), while its gaps are usually too narrow, and its spin splittings have had only one test against measurement (Sakano et al., arXiv:1205.3005)."}, "notes": ["The bands, and so the gap, were made self-consistent with spin–orbit coupling, with no atom moved.", "Coordinates of k are in the reciprocal axes of the conventional cell."], "caution": "The crystal's structure or ground state is in some doubt; see the notes after the results.", "values": {"r²SCAN_gap_without_the_coupling_eV": 0.47, "r²SCAN_gap_with_the_coupling_eV": 0.44, "valence_top_at": "near k = (0.36, 0, 0.34)", "conduction_bottom_at": "near k = (0.49, 0.49, 0.49)", "valence_spin_splitting_meV": 120, "conduction_spin_splitting_meV": 6}, "structure": {"cell": {"a": 6.119}, "sites": [["Pt", "4a", 0.0178, 0.0178, 0.0178], ["Sb", "4a", 0.3817, 0.3817, 0.3817], ["P", "4a", 0.6184, 0.6184, 0.6184]], "relaxed_in": "r²SCAN", "starting_structure": "a calculated one from the Alexandria database"}, "ground_state": {"method": "r²SCAN", "program": "dft", "energy_above_hull_meV_per_atom": 83, "magnetic_order": "none"}, "notes_on_the_results": {"notes": ["Without the coupling, neither edge is a threefold level that lies clear of the other bands, so no split-off energy is given.", "Spins at the valence edge: the band's two branches lie 124 meV apart. The edge is a valley away from the k-points at which time reversal makes them meet, so it has no linear coefficient.", "Spins at the conduction edge: the next level's spin isn't opposed to the edge's. The edge and the nearest level with an opposed spin lie 6.2 meV apart. The edge lies 0.013 Å⁻¹ from R, where time reversal makes them meet, and 3.5 meV lower than the band there. At R the level is fourfold, or nearly, so no one linear coefficient describes it.", "The remaining notes are on the crystal's structure and ground state.", "Without spin–orbit coupling, a narrow gap in r²SCAN of a compound of Sb, Te, Hg or Tl can be too wide as well as too narrow."]}, "run_times": {"this_property": ["r²SCAN+SOC single point with band energies (12 atoms, 5×5×5 k-mesh, with a search for the band edges over many further k-points): 35 s on 16 vCPUs (AMD EPYC)."]}}